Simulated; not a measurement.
{"formula": "Ba3AuAs", "space_group": "C2/m", "property": "Mössbauer parameters", "of": {"nucleus": "197Au"}, "method": {"name": "r²SCAN+rVV10", "program": "dft", "known_error": "Those of linear gold(I) were 11 to 38% too small, and those of square-planar gold(III) up to 1.9 mm/s off, most of all where the measured one is near zero. These runs use the DFT code's usual PAW data, as the ground state did."}, "notes": ["The hyperfine field rests on the calculated magnetic order, leaves out its orbital and dipolar parts, which can be as large, and isn't given as a value. It has hardly been tested at this nucleus, and may be several times off.", "Spin–orbit coupling is left out, which can move the gradients at and beside Au. In our tests it moved some heavy elements' by next to nothing, and Bi's in Bi₂Se₃ by over half.", "The gradients are those of the magnetic state, whose order, uneven filling of the orbitals or slight distortion can give a site a gradient or an asymmetry that the structure's symmetry forbids.", "The line was fitted to shifts from −1.47 to +2.45 mm/s, so one outside that range may be further off."], "caution": "The crystal's structure or ground state is in some doubt; see the notes after the results.", "values": {"sites": {"Au": {"isomer_shift_mm_per_s": null, "quadrupole_splitting_mm_per_s": 1.37, "Vzz_1e21_V_per_m2": 13.0, "asymmetry": 0.01, "Vzz_axis": "at 57° to its shortest bond (to Ba)", "contact_hyperfine_field_T": null}}}, "structure": {"cell": {"a": 16.667, "b": 5.645, "c": 9.657, "beta": 125.16}, "sites": [["Ba", "4i", 0.0864, 0, 0.4184], ["Ba", "4i", 0.2504, 0, 0.2379], ["Ba", "4i", 0.4036, 0, 0.0739], ["Au", "4i", 0.3412, 0, 0.6682], ["As", "4i", 0.1554, 0, 0.8134]], "relaxed_in": "r²SCAN+rVV10", "starting_structure": "a calculated one from the Alexandria database"}, "ground_state": {"method": "r²SCAN+rVV10", "program": "dft", "energy_above_hull_meV_per_atom": 79, "magnetic_order": "ferromagnetic"}, "notes_on_the_results": {"notes": ["The parameters are for atoms at rest. Velocities are for the γ ray of 77.3 keV. The splitting has the sign of eQVzz, for the ground level's tabulated quadrupole moment Q of +547 mb (Stone, IAEA, INDC(NDS)-0833, 2021).", "At Au the isomer shift comes out as +7.39 mm/s.", "At Au the calculation gives a contact hyperfine field of −55.4 T, counted as positive along the crystal's net spin moment.", "By Löwdin's projections in the DFT code, Au's d orbitals hold 9.71 electrons, and dxy + dx²−y² − (dxz + dyz)/2 − dz² is −0.01, with z along the axis of Vzz. These counts move charge from anions to cations, so they compare only between sites with like neighbours, and to about 0.03 electron. A positive imbalance makes Vzz more positive, but uneven p orbitals, which aren't counted, often outweigh it.", "The isomer shift is against a source in Pt, from the density at the nucleus by a straight line that is fitted to the measured shifts of 12 sites. It misses those by nearly a fifth of their range, so the shift isn't given as a value.", "The remaining notes are on the crystal's structure and ground state.", "The crystal's relaxation moved far from the starting structure.", "DFT often gives a metal weak moments that the real one lacks, so this one's may not be real."]}, "run_times": {"this_property": ["r²SCAN+rVV10 single point with electric field gradients (10 atoms, 1,080 k-points, spin-polarised): 5.7 min on 16 vCPUs (Intel Xeon).", "r²SCAN+rVV10 single point with electric field gradients on a coarser k-mesh as a check (10 atoms, 540 k-points, spin-polarised): 3.1 min on 16 vCPUs (Intel Xeon).", "r²SCAN+rVV10 single point (10 atoms, 270 k-points, spin-polarised): 9.4 min on 16 vCPUs (AMD EPYC).", "Together these used 4.9 vCPU-hours."]}}